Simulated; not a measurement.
{"series": "Core levels after adsorption of CCTBA on monoclinic ZrO₂(-111)", "what_changes": "how the surface is ended", "about": "These values are gathered from the members' own records, and the series may have further members that aren't given here. A pair of members is compared in the methods that have both. The methods disagree on it if two put it in opposite orders, each by more than any stated margin, and it's otherwise too close to tell if one is within that margin. Signs are counted likewise. A percentage is null where the mean size is within the margin. Agreement between methods doesn't show that they're right.", "quantities": [{"quantity": "Co 2p3/2 binding energy from the clean face's vacuum level, in eV", "methods_and_checks": ["Plane-wave PAW DFT in VASP 6.6.1, as the difference of total energies with and without a core hole, corrected on a surface for the hole's periodic images. Each functional takes the same structure, which r²SCAN+rVV10 in our DFT code relaxed, mostly from a learned potential's proposal. Each element's binding energies are tied to one measured line, so the functionals' agreement on their size shows little, and it's their changes between members that test them. The runs have a frozen core, and on our test molecules r²SCAN's 2p shifts of Al, Si, P and S were on average 6 to 7% larger than all-electron PySCF's, by up to 0.6 eV, and some metals' were off by as large a share or more. A small shift whose initial- and final-state parts nearly cancel can be off by a larger one. A member with unlike atoms of an element gives the sort that its note names. Unless the quantity names an element, that atom can be of another element from one member to the next, as the one that binds comes first. Outside metals each face has its own zero, its vacuum level, so a change of binding energy between faces includes that of their potentials, and spectra wouldn't show it as it stands. Members can differ in their site and coverage, and their own records have the known errors."], "members": [{"member": "bare monoclinic ZrO₂(-111)", "note": "2p3/2 of Co in CCTBA, bonded to 5 C and Co; its sort is unchecked against measurements", "r²SCAN": 785.49, "HSE06": 785.48, "PBEsol": 785.36}, {"member": "hydroxylated monoclinic ZrO₂(-111), with 4.5 bridging OH per nm²", "note": "2p3/2 of Co in CCTBA, bonded to 5 C and Co; its sort is unchecked against measurements", "r²SCAN": 786.23, "HSE06": 786.07, "PBEsol": 786.16}], "agreement": {"margin": 0.1, "all methods": {"on_each_member's_sign": {"agree": 2, "disagree": 0}, "on_each_pair's_order": {"agree": 1, "disagree": 0}}, "HSE06 against r²SCAN": {"on_each_member's_sign": {"agree": 2, "disagree": 0}, "on_each_pair's_order": {"agree": 1, "disagree": 0}, "mean_difference": -0.085, "mean_absolute_difference_as_percent_of_the_mean_size": 0.0, "mean_absolute_difference_in_changes_between_members_as_percent_of_their_mean_size": 20.3}, "PBEsol against r²SCAN": {"on_each_member's_sign": {"agree": 2, "disagree": 0}, "on_each_pair's_order": {"agree": 1, "disagree": 0}, "mean_difference": -0.1, "mean_absolute_difference_as_percent_of_the_mean_size": 0.0, "mean_absolute_difference_in_changes_between_members_as_percent_of_their_mean_size": 8.1}}}, {"quantity": "shift from free CCTBA's Co bonded to 5 C and Co, in eV", "methods_and_checks": ["Plane-wave PAW DFT in VASP 6.6.1, as the difference of total energies with and without a core hole, corrected on a surface for the hole's periodic images. Each functional takes the same structure, which r²SCAN+rVV10 in our DFT code relaxed, mostly from a learned potential's proposal. Each element's binding energies are tied to one measured line, so the functionals' agreement on their size shows little, and it's their changes between members that test them. The runs have a frozen core, and on our test molecules r²SCAN's 2p shifts of Al, Si, P and S were on average 6 to 7% larger than all-electron PySCF's, by up to 0.6 eV, and some metals' were off by as large a share or more. A small shift whose initial- and final-state parts nearly cancel can be off by a larger one. A member with unlike atoms of an element gives the sort that its note names. Unless the quantity names an element, that atom can be of another element from one member to the next, as the one that binds comes first. Outside metals each face has its own zero, its vacuum level, so a change of binding energy between faces includes that of their potentials, and spectra wouldn't show it as it stands. Members can differ in their site and coverage, and their own records have the known errors."], "members": [{"member": "bare monoclinic ZrO₂(-111)", "note": "2p3/2 of Co in CCTBA, bonded to 5 C and Co; counted from free CCTBA's Co bonded to 5 C and Co; its sort is unchecked against measurements", "r²SCAN": -1.38, "PBEsol": -1.5}, {"member": "hydroxylated monoclinic ZrO₂(-111), with 4.5 bridging OH per nm²", "note": "2p3/2 of Co in CCTBA, bonded to 5 C and Co; counted from free CCTBA's Co bonded to 5 C and Co; its sort is unchecked against measurements", "r²SCAN": -0.63, "HSE06": -0.59, "PBEsol": -0.7}]}, {"quantity": "O 1s binding energy from the clean face's vacuum level, in eV", "methods_and_checks": ["Plane-wave PAW DFT in VASP 6.6.1, as the difference of total energies with and without a core hole, corrected on a surface for the hole's periodic images. Each functional takes the same structure, which r²SCAN+rVV10 in our DFT code relaxed, mostly from a learned potential's proposal. Each element's binding energies are tied to one measured line, so the functionals' agreement on their size shows little, and it's their changes between members that test them. The runs have a frozen core, and on our test molecules r²SCAN's 2p shifts of Al, Si, P and S were on average 6 to 7% larger than all-electron PySCF's, by up to 0.6 eV, and some metals' were off by as large a share or more. A small shift whose initial- and final-state parts nearly cancel can be off by a larger one. A member with unlike atoms of an element gives the sort that its note names. Unless the quantity names an element, that atom can be of another element from one member to the next, as the one that binds comes first. Outside metals each face has its own zero, its vacuum level, so a change of binding energy between faces includes that of their potentials, and spectra wouldn't show it as it stands. Members can differ in their site and coverage, and their own records have the known errors."], "members": [{"member": "bare monoclinic ZrO₂(-111)", "note": "1s of O in CCTBA, bonded to C, and to Zr of the surface; the mean of 1 at 536.22 and 2 at 538.30 in r²SCAN; its sort is unchecked against measurements", "r²SCAN": 537.61, "HSE06": 537.54, "PBEsol": 537.64}, {"member": "hydroxylated monoclinic ZrO₂(-111), with 4.5 bridging OH per nm²", "note": "1s of O in CCTBA, bonded to C, and to Zr of the surface; its sort is unchecked against measurements", "r²SCAN": 538.79, "HSE06": 538.77, "PBEsol": 538.77}], "agreement": {"margin": 0.1, "all methods": {"on_each_member's_sign": {"agree": 2, "disagree": 0}, "on_each_pair's_order": {"agree": 1, "disagree": 0}}, "HSE06 against r²SCAN": {"on_each_member's_sign": {"agree": 2, "disagree": 0}, "on_each_pair's_order": {"agree": 1, "disagree": 0}, "mean_difference": -0.045, "mean_absolute_difference_as_percent_of_the_mean_size": 0.0, "mean_absolute_difference_in_changes_between_members_as_percent_of_their_mean_size": 4.2}, "PBEsol against r²SCAN": {"on_each_member's_sign": {"agree": 2, "disagree": 0}, "on_each_pair's_order": {"agree": 1, "disagree": 0}, "mean_difference": 0.005, "mean_absolute_difference_as_percent_of_the_mean_size": 0.0, "mean_absolute_difference_in_changes_between_members_as_percent_of_their_mean_size": 4.2}}}, {"quantity": "shift from free CCTBA's O bonded to C, in eV", "methods_and_checks": ["Plane-wave PAW DFT in VASP 6.6.1, as the difference of total energies with and without a core hole, corrected on a surface for the hole's periodic images. Each functional takes the same structure, which r²SCAN+rVV10 in our DFT code relaxed, mostly from a learned potential's proposal. Each element's binding energies are tied to one measured line, so the functionals' agreement on their size shows little, and it's their changes between members that test them. The runs have a frozen core, and on our test molecules r²SCAN's 2p shifts of Al, Si, P and S were on average 6 to 7% larger than all-electron PySCF's, by up to 0.6 eV, and some metals' were off by as large a share or more. A small shift whose initial- and final-state parts nearly cancel can be off by a larger one. A member with unlike atoms of an element gives the sort that its note names. Unless the quantity names an element, that atom can be of another element from one member to the next, as the one that binds comes first. Outside metals each face has its own zero, its vacuum level, so a change of binding energy between faces includes that of their potentials, and spectra wouldn't show it as it stands. Members can differ in their site and coverage, and their own records have the known errors."], "members": [{"member": "bare monoclinic ZrO₂(-111)", "note": "1s of O in CCTBA, bonded to C, and to Zr of the surface; the mean of 1 at -3.30 and 2 at -1.22 in r²SCAN; counted from free CCTBA's O bonded to C; its sort is unchecked against measurements", "r²SCAN": -1.91, "HSE06": -1.97, "PBEsol": -1.9}, {"member": "hydroxylated monoclinic ZrO₂(-111), with 4.5 bridging OH per nm²", "note": "1s of O in CCTBA, bonded to C, and to Zr of the surface; counted from free CCTBA's O bonded to C; its sort is unchecked against measurements", "r²SCAN": -0.69, "HSE06": -0.7, "PBEsol": -0.74}], "agreement": {"margin": 0.1, "all methods": {"on_each_member's_sign": {"agree": 2, "disagree": 0}, "on_each_pair's_order": {"agree": 1, "disagree": 0}}, "HSE06 against r²SCAN": {"on_each_member's_sign": {"agree": 2, "disagree": 0}, "on_each_pair's_order": {"agree": 1, "disagree": 0}, "mean_difference": -0.035, "mean_absolute_difference_as_percent_of_the_mean_size": 2.7, "mean_absolute_difference_in_changes_between_members_as_percent_of_their_mean_size": 4.1}, "PBEsol against r²SCAN": {"on_each_member's_sign": {"agree": 2, "disagree": 0}, "on_each_pair's_order": {"agree": 1, "disagree": 0}, "mean_difference": -0.02, "mean_absolute_difference_as_percent_of_the_mean_size": 2.3, "mean_absolute_difference_in_changes_between_members_as_percent_of_their_mean_size": 4.9}}}, {"quantity": "C 1s binding energy from the clean face's vacuum level, in eV", "methods_and_checks": ["Plane-wave PAW DFT in VASP 6.6.1, as the difference of total energies with and without a core hole, corrected on a surface for the hole's periodic images. Each functional takes the same structure, which r²SCAN+rVV10 in our DFT code relaxed, mostly from a learned potential's proposal. Each element's binding energies are tied to one measured line, so the functionals' agreement on their size shows little, and it's their changes between members that test them. The runs have a frozen core, and on our test molecules r²SCAN's 2p shifts of Al, Si, P and S were on average 6 to 7% larger than all-electron PySCF's, by up to 0.6 eV, and some metals' were off by as large a share or more. A small shift whose initial- and final-state parts nearly cancel can be off by a larger one. A member with unlike atoms of an element gives the sort that its note names. Unless the quantity names an element, that atom can be of another element from one member to the next, as the one that binds comes first. Outside metals each face has its own zero, its vacuum level, so a change of binding energy between faces includes that of their potentials, and spectra wouldn't show it as it stands. Members can differ in their site and coverage, and their own records have the known errors."], "members": [{"member": "bare monoclinic ZrO₂(-111)", "note": "1s of C in CCTBA, bonded to O and Co, and to O of the surface; its own record has a doubt; its sort is unchecked against measurements. Its energy was slow to settle, probably as electrons drifted into a level that the hole pulls down, so every functional's value may include some or all of that transfer.", "HSE06": 292.35, "PBEsol": 292.04}, {"member": "hydroxylated monoclinic ZrO₂(-111), with 4.5 bridging OH per nm²", "note": "1s of C in CCTBA, bonded to H, C and 2 Co; its sort is unchecked against measurements", "r²SCAN": 289.33, "HSE06": 289.29, "PBEsol": 289.47}]}, {"quantity": "shift from free CCTBA's C bonded to O and Co, in eV", "methods_and_checks": ["Plane-wave PAW DFT in VASP 6.6.1, as the difference of total energies with and without a core hole, corrected on a surface for the hole's periodic images. Each functional takes the same structure, which r²SCAN+rVV10 in our DFT code relaxed, mostly from a learned potential's proposal. Each element's binding energies are tied to one measured line, so the functionals' agreement on their size shows little, and it's their changes between members that test them. The runs have a frozen core, and on our test molecules r²SCAN's 2p shifts of Al, Si, P and S were on average 6 to 7% larger than all-electron PySCF's, by up to 0.6 eV, and some metals' were off by as large a share or more. A small shift whose initial- and final-state parts nearly cancel can be off by a larger one. A member with unlike atoms of an element gives the sort that its note names. Unless the quantity names an element, that atom can be of another element from one member to the next, as the one that binds comes first. Outside metals each face has its own zero, its vacuum level, so a change of binding energy between faces includes that of their potentials, and spectra wouldn't show it as it stands. Members can differ in their site and coverage, and their own records have the known errors."], "members": [{"member": "bare monoclinic ZrO₂(-111)", "note": "1s of C in CCTBA, bonded to O and Co, and to O of the surface; counted from free CCTBA's C bonded to O and Co (the mean of 6 such atoms, at 293.23 eV in r²SCAN, which lie from 293.15 to 293.38); its own record has a doubt; its sort is unchecked against measurements. Its energy was slow to settle, probably as electrons drifted into a level that the hole pulls down, so every functional's value may include some or all of that transfer.", "HSE06": -1.23, "PBEsol": -1.2}, {"member": "hydroxylated monoclinic ZrO₂(-111), with 4.5 bridging OH per nm²", "note": "1s of C in CCTBA, bonded to O and Co; counted from free CCTBA's C bonded to O and Co; its own record has a doubt; its sort is unchecked against measurements. Its energy was slow to settle, probably as electrons drifted into a level that the hole pulls down, so every functional's value may include some or all of that transfer. Of its like atoms that share a line, only the one with the hole gives the shift. They differ in the gas, so a step to another member can include a change of atom.", "HSE06": -0.51, "PBEsol": -0.63}]}, {"quantity": "shift from free CCTBA's C bonded to 2 C and 2 Co, in eV", "methods_and_checks": ["Plane-wave PAW DFT in VASP 6.6.1, as the difference of total energies with and without a core hole, corrected on a surface for the hole's periodic images. Each functional takes the same structure, which r²SCAN+rVV10 in our DFT code relaxed, mostly from a learned potential's proposal. Each element's binding energies are tied to one measured line, so the functionals' agreement on their size shows little, and it's their changes between members that test them. The runs have a frozen core, and on our test molecules r²SCAN's 2p shifts of Al, Si, P and S were on average 6 to 7% larger than all-electron PySCF's, by up to 0.6 eV, and some metals' were off by as large a share or more. A small shift whose initial- and final-state parts nearly cancel can be off by a larger one. A member with unlike atoms of an element gives the sort that its note names. Unless the quantity names an element, that atom can be of another element from one member to the next, as the one that binds comes first. Outside metals each face has its own zero, its vacuum level, so a change of binding energy between faces includes that of their potentials, and spectra wouldn't show it as it stands. Members can differ in their site and coverage, and their own records have the known errors."], "members": [{"member": "bare monoclinic ZrO₂(-111)", "note": "1s of C in CCTBA, bonded to 2 C and 2 Co; counted from free CCTBA's C bonded to 2 C and 2 Co; its sort is unchecked against measurements", "r²SCAN": -1.34, "HSE06": -1.28, "PBEsol": -1.38}, {"member": "hydroxylated monoclinic ZrO₂(-111), with 4.5 bridging OH per nm²", "note": "1s of C in CCTBA, bonded to 2 C and 2 Co; counted from free CCTBA's C bonded to 2 C and 2 Co; its sort is unchecked against measurements", "r²SCAN": -0.69, "HSE06": -0.65, "PBEsol": -0.74}], "agreement": {"margin": 0.1, "all methods": {"on_each_member's_sign": {"agree": 2, "disagree": 0}, "on_each_pair's_order": {"agree": 1, "disagree": 0}}, "HSE06 against r²SCAN": {"on_each_member's_sign": {"agree": 2, "disagree": 0}, "on_each_pair's_order": {"agree": 1, "disagree": 0}, "mean_absolute_difference_as_percent_of_the_mean_size": 4.9, "mean_absolute_difference_in_changes_between_members_as_percent_of_their_mean_size": 3.1}, "PBEsol against r²SCAN": {"on_each_member's_sign": {"agree": 2, "disagree": 0}, "on_each_pair's_order": {"agree": 1, "disagree": 0}, "mean_difference": -0.045, "mean_absolute_difference_as_percent_of_the_mean_size": 4.4, "mean_absolute_difference_in_changes_between_members_as_percent_of_their_mean_size": 1.5}}}, {"quantity": "shift from free CCTBA's C bonded to H, C and 2 Co, in eV", "methods_and_checks": ["Plane-wave PAW DFT in VASP 6.6.1, as the difference of total energies with and without a core hole, corrected on a surface for the hole's periodic images. Each functional takes the same structure, which r²SCAN+rVV10 in our DFT code relaxed, mostly from a learned potential's proposal. Each element's binding energies are tied to one measured line, so the functionals' agreement on their size shows little, and it's their changes between members that test them. The runs have a frozen core, and on our test molecules r²SCAN's 2p shifts of Al, Si, P and S were on average 6 to 7% larger than all-electron PySCF's, by up to 0.6 eV, and some metals' were off by as large a share or more. A small shift whose initial- and final-state parts nearly cancel can be off by a larger one. A member with unlike atoms of an element gives the sort that its note names. Unless the quantity names an element, that atom can be of another element from one member to the next, as the one that binds comes first. Outside metals each face has its own zero, its vacuum level, so a change of binding energy between faces includes that of their potentials, and spectra wouldn't show it as it stands. Members can differ in their site and coverage, and their own records have the known errors."], "members": [{"member": "bare monoclinic ZrO₂(-111)", "note": "1s of C in CCTBA, bonded to H, C and 2 Co; counted from free CCTBA's C bonded to H, C and 2 Co; its sort is unchecked against measurements", "r²SCAN": -1.49, "HSE06": -1.42, "PBEsol": -1.54}, {"member": "hydroxylated monoclinic ZrO₂(-111), with 4.5 bridging OH per nm²", "note": "1s of C in CCTBA, bonded to H, C and 2 Co; counted from free CCTBA's C bonded to H, C and 2 Co; its sort is unchecked against measurements", "r²SCAN": -0.86, "HSE06": -0.82, "PBEsol": -0.91}], "agreement": {"margin": 0.1, "all methods": {"on_each_member's_sign": {"agree": 2, "disagree": 0}, "on_each_pair's_order": {"agree": 1, "disagree": 0}}, "HSE06 against r²SCAN": {"on_each_member's_sign": {"agree": 2, "disagree": 0}, "on_each_pair's_order": {"agree": 1, "disagree": 0}, "mean_difference": 0.055, "mean_absolute_difference_as_percent_of_the_mean_size": 4.7, "mean_absolute_difference_in_changes_between_members_as_percent_of_their_mean_size": 4.8}, "PBEsol against r²SCAN": {"on_each_member's_sign": {"agree": 2, "disagree": 0}, "on_each_pair's_order": {"agree": 1, "disagree": 0}, "mean_absolute_difference_as_percent_of_the_mean_size": 4.3, "mean_absolute_difference_in_changes_between_members_as_percent_of_their_mean_size": 0.0}}}, {"quantity": "shift from free CCTBA's C bonded to 3 H and C, in eV", "methods_and_checks": ["Plane-wave PAW DFT in VASP 6.6.1, as the difference of total energies with and without a core hole, corrected on a surface for the hole's periodic images. Each functional takes the same structure, which r²SCAN+rVV10 in our DFT code relaxed, mostly from a learned potential's proposal. Each element's binding energies are tied to one measured line, so the functionals' agreement on their size shows little, and it's their changes between members that test them. The runs have a frozen core, and on our test molecules r²SCAN's 2p shifts of Al, Si, P and S were on average 6 to 7% larger than all-electron PySCF's, by up to 0.6 eV, and some metals' were off by as large a share or more. A small shift whose initial- and final-state parts nearly cancel can be off by a larger one. A member with unlike atoms of an element gives the sort that its note names. Unless the quantity names an element, that atom can be of another element from one member to the next, as the one that binds comes first. Outside metals each face has its own zero, its vacuum level, so a change of binding energy between faces includes that of their potentials, and spectra wouldn't show it as it stands. Members can differ in their site and coverage, and their own records have the known errors."], "members": [{"member": "bare monoclinic ZrO₂(-111)", "note": "1s of C in CCTBA, bonded to 3 H and C; counted from free CCTBA's C bonded to 3 H and C; its sort is unchecked against measurements", "r²SCAN": -1.12, "HSE06": -1.09, "PBEsol": -1.15}, {"member": "hydroxylated monoclinic ZrO₂(-111), with 4.5 bridging OH per nm²", "note": "1s of C in CCTBA, bonded to 3 H and C; counted from free CCTBA's C bonded to 3 H and C; its sort is unchecked against measurements. Of its like atoms that share a line, only the one with the hole gives the shift. They differ in the gas, so a step to another member can include a change of atom.", "r²SCAN": -0.84, "HSE06": -0.8, "PBEsol": -0.89}], "agreement": {"margin": 0.1, "all methods": {"on_each_member's_sign": {"agree": 2, "disagree": 0}, "on_each_pair's_order": {"agree": 1, "disagree": 0}}, "HSE06 against r²SCAN": {"on_each_member's_sign": {"agree": 2, "disagree": 0}, "on_each_pair's_order": {"agree": 1, "disagree": 0}, "mean_difference": 0.035, "mean_absolute_difference_as_percent_of_the_mean_size": 3.6, "mean_absolute_difference_in_changes_between_members_as_percent_of_their_mean_size": 3.6}, "PBEsol against r²SCAN": {"on_each_member's_sign": {"agree": 2, "disagree": 0}, "on_each_pair's_order": {"agree": 1, "disagree": 0}, "mean_difference": -0.04, "mean_absolute_difference_as_percent_of_the_mean_size": 4.1, "mean_absolute_difference_in_changes_between_members_as_percent_of_their_mean_size": 7.1}}}, {"quantity": "shift from the substrate's own line, of a surface atom that the species has changed, in eV", "methods_and_checks": ["Plane-wave PAW DFT in VASP 6.6.1, as the difference of total energies with and without a core hole, corrected on a surface for the hole's periodic images. Each functional takes the same structure, which r²SCAN+rVV10 in our DFT code relaxed, mostly from a learned potential's proposal. Each element's binding energies are tied to one measured line, so the functionals' agreement on their size shows little, and it's their changes between members that test them. The runs have a frozen core, and on our test molecules r²SCAN's 2p shifts of Al, Si, P and S were on average 6 to 7% larger than all-electron PySCF's, by up to 0.6 eV, and some metals' were off by as large a share or more. A small shift whose initial- and final-state parts nearly cancel can be off by a larger one. A member with unlike atoms of an element gives the sort that its note names. Unless the quantity names an element, that atom can be of another element from one member to the next, as the one that binds comes first. Outside metals each face has its own zero, its vacuum level, so a change of binding energy between faces includes that of their potentials, and spectra wouldn't show it as it stands. Members can differ in their site and coverage, and their own records have the known errors."], "members": [{"member": "bare monoclinic ZrO₂(-111)", "note": "3d5/2 of surface Zr bonded to 6 O, and to O of the species; its own record has a doubt; its sort is unchecked against measurements. Its energy was slow to settle, probably as electrons drifted into a level that the hole pulls down, so every functional's value may include some or all of that transfer.", "HSE06": 0.08, "PBEsol": 0.04}, {"member": "hydroxylated monoclinic ZrO₂(-111), with 4.5 bridging OH per nm²", "note": "3d5/2 of surface Zr bonded to 7 O, and to O of the species; its sort is unchecked against measurements", "r²SCAN": 0.49, "HSE06": 0.54, "PBEsol": 0.46}]}]}